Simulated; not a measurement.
{"material": "Hf0.5Zr0.5O2 with Y on 6.25% of the cation sites, Ce on 3.12% of the cation sites and compensating vacancies on 1.56% of the O sites, stress-free", "series": ["Hf0.5Zr0.5O2 with 2 X on cation sites, 1 Ce on cation sites and 1 anion vacancy, in a cell of 32 formula units, stress-free: the element X changes", "Hf0.5Zr0.5O2 with 2 Y on cation sites, 1 X on cation sites and 1 anion vacancy, in a cell of 32 formula units, stress-free: the element X changes", "Fluorite oxides with 2 Y on cation sites, 1 Ce on cation sites and 1 anion vacancy, in a cell of 32 formula units, stress-free: the host changes", "Hf0.5Zr0.5O2 with 2n Y on cation sites, n Ce on cation sites and n anion vacancies, in a cell of 32 formula units, stress-free: the number n changes"], "method": "Plane-wave PAW DFT in our DFT code, with static nuclei, in a neutral periodic cell of 32 formula units, Zr15Hf14Y2CeO63. Structures were searched with the learned potential PET-MAD, which also proposed the steps, and relaxed on r²SCAN+rVV10's forces at the k-point (¼, ¼, ¼). Values in r²SCAN, PBEsol and LDA are each relaxed again in that functional, on its own lattice, and HSE06's are single points on the r²SCAN+rVV10 structures. Energies, gaps and charges are taken on four k-points that include Γ, after a search for lower electronic states, which also tries spin in the main method, and in the others if the gap is narrow. A gap is between the last filled and the first empty level there, a defect's included. The smooth cutoff is centred at 570 eV, or 510 eV in HSE06. The cell's edges are free and its angles held, but for the monoclinic phase's own. The polar phase's long axis is a, its polar and spacer layers alternate along b, and its polar axis is c. Space groups are those of the pure oxides. Each phase was tested for a plateau by relaxing its atoms further, towards 0.001 eV/Å, and then its cell if they moved, and any fall of over 0.5 meV per formula unit was kept. The cations are in one fixed quasi-random arrangement. Coordinations are Hoppe's effective ones, with their weighted bond lengths. PET-MAD tried each compensating vacancy or guest anion on each site in turn, separately in each stress-free phase. The search for the tetragonal phase leans against forms in which Hf and Zr lose their eighth bond, and of two searches for a sevenfold phase, one that keeps it whole is preferred to one that half collapses. Two cells' levels are lined up by the mean electrostatic potential at their O atoms. There is no vibrational, surface or interface energy.", "known_errors": ["The checks against measurements give mean differences, for r²SCAN+rVV10 unless another method is named. Our marks were set beforehand. A value's is in brackets, and changes between compositions or stresses have to be within 50% of their size, with 80% going the right way.", "The polar phase's lattice constants, against measured ones of HfO2 with Ce, Y or Zr and of ZrO2: 0.6% off on 16 values (mark 1%). This met our marks.", "The HSE06 gap, against a film of Hf0.5Zr0.5O2: 6% too high on 1 value (mark 10%). This met our marks.", "The tetragonal phase's energy over the monoclinic's at 0 K, against the heats of that change in hot HfO2 and ZrO2: 28% too high on 2 values (mark 30%); the change is 98% off. This missed our marks.", "Whether the dopants with which one lab found a high remanent polarisation (Y, La, Sr, Ba, Nd, Sm and Er) favour polar over monoclinic HfO2, at 6.25%, more than those with a low one (Al, Ga, In, Mg, Co and Ni): 42 of 42 pairs go the right way. This met our marks. The order within either group wasn't tested.", "Which way HfO2's phases move with more Y, Sr, Ba, Mg or Ce, against experiment: 5 of 6 go the right way. This met our marks. The wrong one is Mg's.", "Other dopants weren't checked, nor the effects of vacancies or strain.", "VASP's r²SCAN+rVV10 differs by 6% on 23 energies (of 36 meV per formula unit on average).", "In undoped crystals, on 33 energies (of 47 meV per formula unit on average), the differences from the RPA are 6% for r²SCAN+rVV10, 33% for r²SCAN, 13% for PBEsol, 35% for LDA and 50% for HSE06.", "A doped cell's stress-free phases are searched twice, the second time harder. So a lower form may remain.", "Another quasi-random arrangement of the dopants changed 84 energies between phases by 24% on average, and 28 meV per formula unit at most."], "energy_over_the_polar_phase_meV_per_formula_unit": {"monoclinic (P2₁/c)": {"r²SCAN+rVV10": -19.5, "r²SCAN": -37.5, "PBEsol": -37.6, "LDA": -23.1, "HSE06": -50.6, "methods_agree_on_the_sign": "yes"}, "antipolar orthorhombic (Pbca)": {"r²SCAN+rVV10": -8.8, "r²SCAN": -5.4, "PBEsol": -6.3, "LDA": -8.1, "HSE06": -2.4, "methods_agree_on_the_sign": "yes"}, "tetragonal (P4₂/nmc)": {"r²SCAN+rVV10": 14.1, "r²SCAN": 19.0, "PBEsol": 11.5, "LDA": -3.7, "HSE06": 16.5, "methods_agree_on_the_sign": "no"}}, "lowest_of_these": {"r²SCAN+rVV10": "monoclinic", "r²SCAN": "monoclinic", "PBEsol": "monoclinic", "LDA": "monoclinic", "HSE06": "monoclinic"}, "r²SCAN+rVV10_over_the_polar_phase_in_two_other_quasi_random_arrangements_searched_once_meV_per_formula_unit": [{"monoclinic": -28.9, "antipolar": -11.8, "tetragonal": 3.7}, {"monoclinic": -15.7, "antipolar": -5.0, "tetragonal": 13.9}], "changes": {"from": "Hf0.5Zr0.5O2, stress-free", "the monoclinic (P2₁/c) phase's energy over the polar phase's, in meV per formula unit": {"r²SCAN+rVV10": 19.4, "r²SCAN": 18.2, "PBEsol": 18.8, "LDA": 21.1, "HSE06": 15.0, "methods_agree_on_the_sign": "yes"}, "the antipolar orthorhombic (Pbca) phase's energy over the polar phase's, in meV per formula unit": {"r²SCAN+rVV10": 8.0, "r²SCAN": 7.6, "PBEsol": 7.7, "LDA": 7.8, "HSE06": 8.1, "methods_agree_on_the_sign": "yes"}, "the tetragonal (P4₂/nmc) phase's energy over the polar phase's, in meV per formula unit": {"r²SCAN+rVV10": -39.8, "r²SCAN": -37.4, "PBEsol": -39.0, "LDA": -42.9, "HSE06": -37.7, "methods_agree_on_the_sign": "yes"}, "the polar phase's gap, in eV": {"r²SCAN+rVV10": -2.55, "r²SCAN": -2.58, "PBEsol": -2.25, "LDA": -2.23, "HSE06": -2.16, "methods_agree_on_the_sign": "yes"}, "the polar phase's last filled and first empty levels, in eV": {"HSE06": [0.01, -2.15]}}, "phases": {"polar orthorhombic (Pca2₁)": {"search": "PET-MAD relaxed 91 starts, of which 91 kept this phase, and r²SCAN+rVV10 refined 16.", "r²SCAN+rVV10": {"a_b_c_A": [5.268, 5.069, 5.103], "volume_per_cation_site_A3": 34.07, "by_element": {"Y": {"coordination": 6.8, "bond_A": 2.279, "bader_charge_e": 2.25}, "Hf": {"coordination": 6.7, "bond_A": 2.13, "bader_charge_e": 2.73}, "Zr": {"coordination": 6.6, "bond_A": 2.144, "bader_charge_e": 2.69}, "Ce": {"coordination": 6.4, "bond_A": 2.269, "bader_charge_e": 2.37}, "O": {"coordination": 3.4, "bond_A": 2.145, "bader_charge_e": -1.35}}, "mean_anion_shifts_from_fluorite_A": {"tetragonal_along_a": 0.335, "polar_along_c": 0.264, "antipolar_along_c": 0.26}, "rms_shift_from_the_pure_phase_A": 0.12}, "r²SCAN": {"a_b_c_A": [5.284, 5.08, 5.119]}, "PBEsol": {"a_b_c_A": [5.257, 5.063, 5.096]}, "LDA": {"a_b_c_A": [5.211, 5.026, 5.054]}, "gap_eV": {"r²SCAN+rVV10": 2.03, "r²SCAN": 2.0, "PBEsol": 1.78, "LDA": 1.82, "HSE06": 3.56}, "lowest_sites_found": [{"what": "anion vacancy", "bonded_sites": ["Ce", "Hf", "Zr"], "nearest_dopant_A": 2.0}]}, "monoclinic (P2₁/c)": {"search": "PET-MAD relaxed 91 starts, of which 91 kept this phase, and r²SCAN+rVV10 refined 17.", "r²SCAN+rVV10": {"a_b_c_A": [5.317, 5.16, 5.22], "angles_deg": [90.0, 90.0, 99.2], "volume_per_cation_site_A3": 35.35, "by_element": {"Y": {"coordination": 6.7, "bond_A": 2.263, "bader_charge_e": 2.24}, "Hf": {"coordination": 6.5, "bond_A": 2.12, "bader_charge_e": 2.71}, "Zr": {"coordination": 6.7, "bond_A": 2.143, "bader_charge_e": 2.68}, "Ce": {"coordination": 6.3, "bond_A": 2.254, "bader_charge_e": 2.4}, "O": {"coordination": 3.4, "bond_A": 2.141, "bader_charge_e": -1.35}}}, "r²SCAN": {"a_b_c_A": [5.352, 5.181, 5.217], "angles_deg": [90.0, 90.0, 99.3]}, "PBEsol": {"a_b_c_A": [5.319, 5.16, 5.208], "angles_deg": [90.0, 90.0, 99.5]}, "LDA": {"a_b_c_A": [5.263, 5.116, 5.176], "angles_deg": [90.0, 90.0, 99.5]}, "gap_eV": {"r²SCAN+rVV10": 2.21, "r²SCAN": 2.16, "PBEsol": 1.96, "LDA": 2.02, "HSE06": 3.8}, "last_filled_and_first_empty_levels'_shifts_from_the_polar_phase_eV": {"HSE06": [0.01, 0.24]}, "lowest_sites_found": [{"what": "anion vacancy", "bonded_sites": ["Hf", "Hf", "Zr"], "nearest_dopant_A": 3.6}]}, "antipolar orthorhombic (Pbca)": {"search": "PET-MAD relaxed 91 starts, of which 91 kept this phase, and r²SCAN+rVV10 refined 17.", "r²SCAN+rVV10": {"a_b_c_A": [5.255, 5.046, 5.106], "volume_per_cation_site_A3": 33.85, "by_element": {"Y": {"coordination": 6.9, "bond_A": 2.277, "bader_charge_e": 2.25}, "Hf": {"coordination": 6.8, "bond_A": 2.133, "bader_charge_e": 2.73}, "Zr": {"coordination": 6.7, "bond_A": 2.147, "bader_charge_e": 2.69}, "Ce": {"coordination": 6.5, "bond_A": 2.277, "bader_charge_e": 2.37}, "O": {"coordination": 3.4, "bond_A": 2.147, "bader_charge_e": -1.35}}}, "r²SCAN": {"a_b_c_A": [5.265, 5.061, 5.121]}, "PBEsol": {"a_b_c_A": [5.247, 5.041, 5.098]}, "LDA": {"a_b_c_A": [5.206, 5.002, 5.056]}, "gap_eV": {"r²SCAN+rVV10": 2.09, "r²SCAN": 2.07, "PBEsol": 1.86, "LDA": 1.9, "HSE06": 3.6}, "last_filled_and_first_empty_levels'_shifts_from_the_polar_phase_eV": {"HSE06": [-0.09, -0.05]}, "lowest_sites_found": [{"what": "anion vacancy", "bonded_sites": ["Ce", "Hf", "Zr"], "nearest_dopant_A": 2.0}]}, "tetragonal (P4₂/nmc)": {"search": "PET-MAD relaxed 91 starts, of which 91 kept this phase, and r²SCAN+rVV10 refined 18.", "r²SCAN+rVV10": {"a_b_c_A": [5.171, 5.096, 5.112], "volume_per_cation_site_A3": 33.67, "by_element": {"Y": {"coordination": 7.8, "bond_A": 2.316, "bader_charge_e": 2.26}, "Hf": {"coordination": 6.4, "bond_A": 2.129, "bader_charge_e": 2.73}, "Zr": {"coordination": 6.9, "bond_A": 2.163, "bader_charge_e": 2.7}, "Ce": {"coordination": 7.8, "bond_A": 2.318, "bader_charge_e": 2.42}, "O": {"coordination": 3.4, "bond_A": 2.161, "bader_charge_e": -1.36}}, "rms_shift_from_the_pure_phase_A": 0.17, "share_of_Hf_and_Zr_with_eight_bonds_of_those_that_vacancies_allow": 0.91}, "r²SCAN": {"a_b_c_A": [5.196, 5.108, 5.122]}, "PBEsol": {"a_b_c_A": [5.154, 5.088, 5.104]}, "LDA": {"a_b_c_A": [5.094, 5.047, 5.063]}, "gap_eV": {"r²SCAN+rVV10": 2.46, "r²SCAN": 2.39, "PBEsol": 2.21, "LDA": 2.3, "HSE06": 3.97}, "last_filled_and_first_empty_levels'_shifts_from_the_polar_phase_eV": {"HSE06": [-0.09, 0.32]}, "lowest_sites_found": [{"what": "anion vacancy", "bonded_sites": ["Hf", "Hf", "Zr", "Zr"], "nearest_dopant_A": 4.0}]}, "non-polar orthorhombic (Pbcn)": {"search": "PET-MAD relaxed 163 starts, of which 106 kept this phase, and r²SCAN+rVV10 refined 18.", "not_found": "In r²SCAN+rVV10 it relaxed to a structure nearer to the polar phase. It ended 0.10 Å rms from the pure polar phase, with 0 atoms over 0.7 Å from its sites, and 7% of the way to another variant of it. That end lies at +14.4 meV per formula unit from the polar phase."}}, "r²SCAN+rVV10_structure_of_the_polar_phase": {"cell_A": [[10.536, 0.0, 0.0], [0.0, 10.137, 0.0], [0.0, 0.0, 10.207]], "fractional_positions": {"Y": "0.0128 0.0059 0.0020; 0.5065 0.5035 0.5004", "Hf": "0.0146 0.0096 0.4986; 0.9811 0.2428 0.7489; 0.0107 0.5100 0.5056; 0.9842 0.7417 0.2511; 0.2648 0.2381 0.4986; 0.2631 0.7484 0.5052; 0.5035 0.2351 0.2557; 0.4864 0.2412 0.7523; 0.5167 0.5098 0.9948; 0.4869 0.7448 0.2496; 0.7346 0.0101 0.7515; 0.7669 0.2443 0.0005; 0.7672 0.2414 0.5012; 0.7673 0.7392 0.9972", "Zr": "0.9811 0.2429 0.2513; 0.0149 0.5112 0.9976; 0.9818 0.7434 0.7498; 0.2353 0.0112 0.2523; 0.2320 0.0087 0.7447; 0.2599 0.2333 0.9825; 0.2352 0.5115 0.7479; 0.2667 0.7440 0.9984; 0.5176 0.0081 0.0017; 0.5160 0.0053 0.5031; 0.4858 0.7426 0.7496; 0.7403 0.0059 0.2502; 0.7310 0.5107 0.2492; 0.7330 0.5090 0.7490; 0.7630 0.7415 0.4997", "Ce": "0.2390 0.5047 0.2599", "O": "0.1429 0.1527 0.1279; 0.1170 0.1482 0.3755; 0.1310 0.1476 0.6216; 0.1207 0.1511 0.8664; 0.0713 0.4061 0.1773; 0.1709 0.4081 0.4463; 0.0652 0.4131 0.6881; 0.1886 0.4130 0.9388; 0.1299 0.6534 0.1247; 0.1114 0.6456 0.3802; 0.1317 0.6463 0.6251; 0.1169 0.6423 0.8736; 0.0712 0.9109 0.1966; 0.1858 0.9172 0.4361; 0.0654 0.9110 0.6759; 0.1887 0.9065 0.9200; 0.3870 0.1399 0.1251; 0.3728 0.1058 0.3757; 0.3840 0.1132 0.6231; 0.3680 0.1020 0.8717; 0.3933 0.3535 0.3744; 0.3248 0.3479 0.6645; 0.4274 0.3433 0.9254; 0.3894 0.6108 0.1231; 0.3613 0.6262 0.3750; 0.3755 0.6152 0.6294; 0.3679 0.6075 0.8755; 0.3240 0.8522 0.1725; 0.4341 0.8438 0.4285; 0.3208 0.8479 0.6752; 0.4377 0.8414 0.9293; 0.6408 0.1429 0.1273; 0.6196 0.1399 0.3801; 0.6357 0.1466 0.6287; 0.6141 0.1458 0.8788; 0.5546 0.4064 0.1693; 0.6720 0.3925 0.4131; 0.5709 0.4051 0.6882; 0.6826 0.4103 0.9314; 0.6335 0.6439 0.1229; 0.6180 0.6484 0.3704; 0.6331 0.6460 0.6268; 0.6181 0.6459 0.8751; 0.5680 0.9140 0.1823; 0.6845 0.9100 0.4306; 0.5670 0.9131 0.6827; 0.6844 0.9119 0.9317; 0.8811 0.1141 0.1310; 0.8675 0.1072 0.3783; 0.8842 0.1056 0.6250; 0.8602 0.1145 0.8711; 0.8170 0.3470 0.1756; 0.9279 0.3441 0.4289; 0.8194 0.3436 0.6735; 0.9351 0.3401 0.9293; 0.8840 0.6077 0.1250; 0.8643 0.6046 0.3754; 0.8813 0.6080 0.6260; 0.8654 0.6005 0.8752; 0.8206 0.8421 0.1740; 0.9324 0.8419 0.4287; 0.8151 0.8435 0.6793; 0.9285 0.8299 0.9239"}}, "run_times": ["one phase's search with PET-MAD, and its r²SCAN+rVV10 relaxations in our DFT code, 20 runs (95 atoms): 660 to 6,789 s each on 8 vCPUs (AMD EPYC, Intel Xeon).", "tighter r²SCAN+rVV10 relaxations of the phases in our DFT code, 12 runs (95 atoms): 83 to 323 s each on 8 vCPUs (AMD EPYC, Intel Xeon).", "r²SCAN+rVV10 single points in our DFT code, with a search for lower electronic states and Bader charges (95 atoms): 2,476 s on 8 vCPUs (Intel Xeon).", "the phases, bands and saddle relaxed again in r²SCAN, in our DFT code, with steps from PET-MAD (95 atoms): 2,751 s on 8 vCPUs (Intel Xeon).", "tighter r²SCAN relaxations of the phases in our DFT code (95 atoms): 1,366 s on 8 vCPUs (Intel Xeon).", "r²SCAN single points in our DFT code, with a search for lower electronic states (95 atoms): 1,280 s on 8 vCPUs (Intel Xeon).", "the phases, bands and saddle relaxed again in PBEsol, in our DFT code, with steps from PET-MAD (95 atoms): 2,396 s on 8 vCPUs (Intel Xeon).", "tighter PBEsol relaxations of the phases in our DFT code (95 atoms): 239 s on 8 vCPUs (AMD EPYC).", "PBEsol single points in our DFT code, with a search for lower electronic states (95 atoms): 573 s on 8 vCPUs (Intel Xeon).", "the phases, bands and saddle relaxed again in LDA, in our DFT code, with steps from PET-MAD (95 atoms): 2,933 s on 8 vCPUs (Intel Xeon).", "tighter LDA relaxations of the phases in our DFT code (95 atoms): 325 s on 8 vCPUs (Intel Xeon).", "LDA single points in our DFT code, with a search for lower electronic states (95 atoms): 472 s on 8 vCPUs (AMD EPYC).", "HSE06 single points in our DFT code, with a search for lower electronic states (95 atoms): 98 s on one H100.", "r²SCAN+rVV10 single points in our DFT code, with a search for lower electronic states, 2 runs (95 atoms): 287 to 396 s each on 8 vCPUs (AMD EPYC)."]}